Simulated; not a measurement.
{"formula": "Hf3AuIn2", "space_group": "P4/mmm", "property": "Mössbauer parameters", "of": {"nucleus": "197Au"}, "method": {"name": "r²SCAN", "program": "dft", "known_error": "Those of linear gold(I) were 11 to 38% too small, and those of square-planar gold(III) up to 1.9 mm/s off, most of all where the measured one is near zero."}, "notes": ["Spin–orbit coupling is left out, which can move the gradients at and beside Hf, Au and In. In our tests it moved some heavy elements' by next to nothing, and Bi's in Bi₂Se₃ by over half.", "The line was fitted to shifts from −1.47 to +2.45 mm/s, so one outside that range may be further off."], "structure": {"cell": {"a": 3.099, "c": 12.836}, "sites": [["Hf", "1a", 0, 0, 0], ["Hf", "2g", 0, 0, 0.3464], ["Au", "1d", 0.5, 0.5, 0.5], ["In", "2h", 0.5, 0.5, 0.1733]], "relaxed_in": "r²SCAN", "starting_structure": "a calculated one from the Alexandria database"}, "values": {"sites": {"Au": {"isomer_shift_mm_per_s": null, "quadrupole_splitting_mm_per_s": -2.34, "Vzz_1e21_V_per_m2": -22.1, "asymmetry": 0, "Vzz_axis": "along c"}}}, "ground_state": {"method": "r²SCAN", "program": "dft", "energy_above_hull_meV_per_atom": 43, "magnetic_order": "none"}, "notes_on_the_results": {"notes": ["The parameters are for atoms at rest. Velocities are for the γ ray of 77.3 keV. The splitting has the sign of eQVzz, for the ground level's tabulated quadrupole moment Q of +547 mb (Stone, IAEA, INDC(NDS)-0833, 2021).", "At Au the isomer shift comes out as +4.91 mm/s.", "By Löwdin's projections in the DFT code, Au's d orbitals hold 9.50 electrons, and dxy + dx²−y² − (dxz + dyz)/2 − dz² is +0.06, with z along the axis of Vzz. These counts move charge from anions to cations, so they compare only between sites with like neighbours, and to about 0.03 electron. A positive imbalance makes Vzz more positive, but uneven p orbitals, which aren't counted, often outweigh it.", "The isomer shift is against a source in Pt, from the density at the nucleus by a straight line that is fitted to the measured shifts of 12 sites. It misses those by nearly a fifth of their range, so the shift isn't given as a value."]}, "run_times": {"this_property": ["r²SCAN single point with electric field gradients (6 atoms, 3,136 k-points): 48 s on 4 vCPUs (Intel Xeon).", "r²SCAN single point with electric field gradients on a coarser k-mesh as a check (6 atoms, 1,536 k-points): 59 s on 4 vCPUs (Intel Xeon).", "r²SCAN single point (6 atoms, 726 k-points): 24 s on 4 vCPUs (AMD EPYC).", "Together these used 8.7 vCPU-minutes."]}}